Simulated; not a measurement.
{"formula": "Ta7Fe3B8", "space_group": "P6/mmm", "property": "a calculation that gave no result", "of": {"calculation": "magnetocrystalline anisotropy", "settings": {"functional": "r2SCAN", "self-consistent": false}}, "method": {"name": "magnetocrystalline anisotropy, for the crystal as relaxed in r²SCAN", "program": "dft"}, "notes": ["The remaining notes are on the crystal's structure and ground state.", "r²SCAN can give a metal moments that are too large, or that the real one lacks, and can choose the wrong order."], "caution": "The crystal's structure or ground state is in some doubt; see the notes after the results.", "structure": {"cell": {"a": 8.312, "c": 3.272}, "sites": [["Ta", "1a", 0, 0, 0], ["Ta", "6l", 0.2121, 0.4242, 0], ["Fe", "3g", 0.5, 0, 0.5], ["B", "2d", "1/3", "2/3", 0.5], ["B", "6k", 0.2185, 0, 0.5]], "relaxed_in": "r²SCAN", "starting_structure": "a calculated one from the Open Quantum Materials Database"}, "ground_state": {"method": "r²SCAN", "program": "dft", "energy_above_hull_meV_per_atom": 0, "magnetic_order": "ferrimagnetic", "kind_of_order_is_decided_in_this_method": false}, "notes_on_the_results": {"notes": ["The anisotropy is not settled, since the spins' response to spin–orbit coupling comes out unstable. An unstable response may be the method's fault, or the calculated collinear order may be no minimum.", "The remaining notes are on the crystal's structure and ground state.", "The magnetic order is undecided, since most of the net moment is that of Fe spins, alone or in chains or layers, on which the other spins' couplings largely cancel, and no order was obtained that differs only in that these alternate.", "A non-collinear magnetic order, of which none was calculated, is likely to be lower."]}, "run_times": {"this_calculation": ["r²SCAN single point with force-theorem magnetic anisotropy, stopped by an error, 3 runs (18 atoms, 252 k-points, spin-polarised): 59 s to 2.0 min each on 16 vCPUs (AMD EPYC), summing to 4.0 min."]}}